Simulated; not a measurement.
{"formula": "CsAg2CrCl8", "space_group": "P-1", "property": "magnetic ordering temperature, exchange couplings and magnons", "method": {"name": "r²SCAN+U+rVV10 (U = 1 eV on Cr) fit to collinear orders' energies, with a classical Monte Carlo", "program": "The DFT code and UppASD 6.0.2", "known_error": "On oxides and fluorides with a U it was mostly too low, and came within a quarter of the measured ordering temperature for 7 of 9 in our first test but only 1 of 11 in a second, where it gave 0.1 to 2 times the measured one, and it was far too high for a ferromagnetic iodide."}, "notes": ["These values belong to the calculated collinear order, which may well not be the real one, and another order would have others.", "The couplings are from the energies of collinear orders, with the relaxed crystal held. 27 runs were made, in cells of up to 24 atoms. The k-meshes have 30 to 72 points.", "The model leaves out anisotropy, which can hold a collinear order against a small gain.", "The Curie–Weiss temperature is much rougher than an ordering temperature, and can have the wrong sign where couplings compete.", "A coupling's neighbours are the number of such pairs that an atom of its first site has, on average.", "With a U the couplings and magnons may still be too strong. Classical spins order too low, which can hide that in the temperature.", "The remaining notes are on the crystal's structure and ground state.", "r²SCAN+U+rVV10 can choose the wrong magnetic order, or give one to a crystal that really has none."], "caution": "Some of these results are doubtful; see the notes after them.", "structure": {"cell": {"a": 6.281, "b": 6.529, "c": 8.117, "alpha": 75.84, "beta": 83.5, "gamma": 90.8}, "sites": [["Cs", "1a", 0, 0, 0], ["Ag", "2i", 0.4203, 0.496, 0.2179], ["Cr", "1g", 0, 0.5, 0.5], ["Cl", "2i", 0.1111, 0.5207, 0.7632], ["Cl", "2i", 0.25, 0.2386, 0.4766], ["Cl", "2i", 0.2678, 0.7612, 0.3583], ["Cl", "2i", 0.4912, 0.2297, 0.0541]], "relaxed_in": "r²SCAN+U+rVV10 (U = 1 eV on Cr)", "starting_structure": "a calculated one from the Alexandria database"}, "values": {"neel_temperature_K": null, "mean_field_temperature_K": null, "curie_weiss_temperature_K": -23, "model_keeps_the_order": false, "magnon_bandwidth_meV": null, "mean_spins_with_what_they_induce_μB": {"Ag": 1.0, "Cr": 3.0}, "chief_couplings": [{"pair": "Ag–Cr", "distance_Å": 3.3, "neighbours": 1, "spins": "opposed", "J_meV": -2.7}, {"pair": "Ag–Cr", "distance_Å": 4.52, "neighbours": 1, "spins": "parallel", "J_meV": 0.29}, {"pair": "Ag–Cr", "distance_Å": 6.74, "neighbours": 1, "spins": "parallel", "J_meV": -0.6}, {"pair": "Ag–Ag", "distance_Å": 3.55, "neighbours": 1, "spins": "parallel", "J_meV": 10.7}, {"pair": "Ag–Ag", "distance_Å": 6.53, "neighbours": 2, "spins": "opposed", "J_meV": -2.4}, {"pair": "Ag–Ag", "distance_Å": 6.6, "neighbours": 1, "spins": "parallel", "J_meV": -12.3}, {"pair": "Ag–Ag", "distance_Å": 6.67, "neighbours": 1, "spins": "opposed", "J_meV": -8.2}]}, "ground_state": {"method": "r²SCAN+U+rVV10", "program": "dft", "energy_above_hull_meV_per_atom": 58, "magnetic_order": "antiferromagnetic"}, "notes_on_the_results": {"notes": ["They are fitted to E = −Σ J e·e over pairs of unit vectors, so a positive J favours parallel spins. There are 16 couplings, out to 7.5 Å, which take in those of longer bonds. Of the couplings, 9 are too small to tell from none, and taken as none. The fit misses the energies by 0.33 meV per spin, where those energies span 16 meV per spin. So large a misfit could hide weak couplings that matter, so the results are rough. Divalent silver is like divalent copper, for which KCuF₃ came out over four times too warm, and it has hardly been tested here.", "All of one atom's couplings add up to: Ag +13.9, Cr +4.70 meV. In such a sum each counts as positive where it favours this order. In the model, parallel spins lie 12 meV per spin above this order, with the structure held.", "Cooled in UppASD, the model ends in a spiral or canted state, 6.8 meV per spin below this order. That gain is 55.7% of the cooled state's energy. In that state the Ag–Cr pairs at 3.30 Å that are opposed in this order have a mean cosine of −0.03, and the Ag–Ag pairs at 6.60 Å that are parallel in this order have a mean cosine of −1.00.", "In a classical Monte Carlo (UppASD) the cooled state orders at 30 K, against 140 K in mean field. Since that state isn't the collinear order that was calculated, neither of its temperatures is given as a value. In one direction its order has next to no stiffness, since its layers or chains are hardly coupled or since couplings cancel, and a lone layer or chain of such spins never quite orders. So the Monte Carlo's figure is only an estimate: the temperature at which the order spreads across the finite sample that was simulated, or across one of its layers. Whether and where the real crystal orders would depend on its anisotropy and on quantum fluctuations, which are left out.", "With the same couplings, quantum spins that all had one S would have mean-field and Curie–Weiss temperatures (S + 1)/S times as large as these classical ones. But the model's moments differ in size, and if the real spins do too, no such factor holds.", "The remaining notes are on the crystal's structure and ground state.", "The crystal has moments on Ag, which has no U, and in our tests on such compounds the gap in r²SCAN+U+rVV10 was typically a third of HSE06's."]}, "run_times": {"this_property": ["r²SCAN+U+rVV10 single point, 27 runs (spin-polarised): from 17 s (12 atoms, 72 k-points) to 93 s (24 atoms, 36 k-points) on 16 vCPUs, summing to 16 min.", "UppASD, classical Heisenberg Monte Carlo temperature scan with the model's ground state (6 spins and 22 couplings per cell, supercells of some thousands of spins): 29 s on 16 vCPUs (AMD EPYC).", "Together these used 4.3 vCPU-hours."]}}